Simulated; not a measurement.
{"formula": "NaBrO3", "space_group": "P2_13", "property": "sound speeds, the Debye temperature, and rough estimates of the thermal conductivity", "method": {"name": "Christoffel's equation for sound, starting from the crystal as relaxed in RPBE", "program": "dft", "run_in": "RPBE", "by_quantity": ["Debye temperature, longitudinal speed of sound, transverse speed of sound: RPBE, from the elastic constants"], "in_general": "The elastic constants, from strained cells in the ground state's own method, give the speeds and the Debye temperature. Cahill's model gives the conductivity of a glass, and Slack's formula a rough one for the crystal, with no scattering calculated and the anharmonicity guessed from Poisson's ratio. In our test on 51 measured crystals, with r²SCAN's elastic constants, Slack's was typically off by a factor of 2.6, either way. The ground state's own program gives the stresses. Our own scripts fit the elastic constants to them, and apply the published formulas."}, "structure": {"cell": {"a": 7.059}, "sites": [["Na", "4a", 0.0749, 0.0749, 0.0749], ["Br", "4a", 0.4126, 0.4126, 0.4126], ["O", "12b", 0.0055, 0.2046, 0.4003]], "relaxed_in": "RPBE", "starting_structure": "a measured one from the Crystallography Open Database"}, "values": {"longitudinal_sound_speed_of_a_polycrystal_in_km/s": 3.33, "shear_sound_speed_of_a_polycrystal_in_km/s": 1.95, "Debye_mean_of_the_sound_speeds_in_km/s": 2.16, "highest_sound_speed_in_any_direction_in_km/s": 3.36, "lowest_sound_speed_in_any_direction_in_km/s": 1.89, "acoustic_impedance_of_a_polycrystal_in_MRayl": 9.5, "Debye_temperature_from_the_elastic_constants_in_K": 247, "least_lattice_thermal_conductivity_at_300_K_by_Cahill's_model_in_W/(m_K)": 0.57, "lattice_thermal_conductivity_at_300_K_by_Slack's_formula_in_W/(m_K)": 0.8}, "notes_on_the_results": {"notes": ["Sound, from the elastic constants by the DFT code's RPBE: in a polycrystal 3.33 km/s lengthwise and 1.95 in shear, from a bulk modulus of 17.2 GPa, a shear modulus of 10.8 GPa and a density of 2.85 g/cm³. Its acoustic impedance is 9.5 MRayl.", "The three waves' speeds in km/s are 3.29, 1.99 and 1.99 along a. Over all directions they range from 1.89 to 3.36.", "Debye temperature: 247 K, from a mean speed of 2.16 km/s, which is over the single crystal's directions and weights the slowest waves most.", "Cahill's model gives 0.57 W/(m K) at 300 K for the conductivity that its lattice would have as a glass, which is roughly the least that it could have.", "Slack's formula gives 0.82 W/(m K) at 300 K, for 20 atoms in the primitive cell and a Grüneisen parameter of 1.45, which is only guessed from Poisson's ratio, 0.24. No scattering of phonons was calculated."]}, "run_times": {"this_calculation": ["RPBE relaxation in a fixed cell for the elastic constants, 2 runs (20 atoms, 54 k-points, 8 steps): 22 to 43 s each on 16 vCPUs (AMD EPYC).", "RPBE relaxation in a fixed cell for the elastic constants (20 atoms, 54 k-points, 2 steps): 8 s on 4 vCPUs (AMD EPYC).", "Together these used 18 vCPU-minutes."]}}